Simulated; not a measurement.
{"defect": "a vacancy of O", "passivant": "F", "place": "0.4 Å into the amorphous Al₂O₃ from interface 2, amorphous InGaZnO₄ over amorphous Al₂O₃", "stack": "amorphous Al₂O₃ on amorphous InGaZnO₄", "series": ["the passivants of one O vacancy (at O214, a vacancy of O) in a stack of amorphous Al₂O₃ on amorphous InGaZnO₄, by the passivant", "F at the O vacancy of amorphous Al₂O₃ in a stack of amorphous Al₂O₃ on amorphous InGaZnO₄, by its depth at interface 2, amorphous InGaZnO₄ over amorphous Al₂O₃", "F, at the vacancy that O214 leaves in a stack of amorphous Al₂O₃ on amorphous InGa₃Zn₂O₈, and in stacks made from the same glass, by the channel's share of In among In and Ga"], "model": "The clean cell has 270 atoms and is 11.0 × 11.0 Å in the plane. It repeats 14 Å of amorphous InGaZnO₄ and 11 Å of amorphous Al₂O₃, with no vacuum. The periodic stack has 14 Å of amorphous InGaZnO₄ and 11 Å of amorphous Al₂O₃, with two abrupt interfaces and no hydrogen. Both glasses were melted and quenched together, with walls to keep their cations from mixing, on the learned potential NEP89, and then annealed on the learned potential PET-MAD, while a restraint kept the layers from polarising along the normal. This one was chosen from 8 that r²SCAN relaxed, by their energies, gaps, built-in fields and odd coordinations. r²SCAN aged it by keeping whichever of 630 local disturbances lowered it, and relaxed its atoms and its period at a fixed area. The disorder of so small a cell leaves a built-in field of about 0.4 V/nm in the amorphous InGaZnO₄, in r²SCAN. It is one model of many possible local structures.", "method": "Plane-wave PAW DFT in our DFT code, with waves that fade out about a cutoff of 510 eV and end at 561, the one k-point (¼, ¼, ¼) and 0.01 eV of Gaussian smearing. The meta-GGA r²SCAN and the screened hybrid HSE06 each relaxed all the atoms, at a fixed lattice. The learned potential PET-MAD, which knows no charge, relaxed 60 starts of the bare defect and 48 with the passivant, and proposed their forms. Rough neutral single points, and then the relaxed states' orbitals, suggested which charges could be stable with the Fermi level between about -0.1 and 4.2 eV on HSE06's scale below. No charge past ±4 was tried, nor past ±2 in a cell that differs from the clean one only by an O atom or an added H. r²SCAN relaxed the likeliest forms, and any that were built by rule, with the charge +2, +1 or 0 when bare and +1 or 0 with the passivant. In each charge that the bare defect or the passivated one held, it also relaxed any new form among the lowest two that another learned potential found from those forms and 32 or more distortions. For the bare and the passivated defect that search had two rounds, whose starts and forms are counted together, repeats included. The second had more and other distortions, and handed up to twice as many forms to r²SCAN. In the end, in the model of the images, one Gaussian and its dipole were replaced, unless that gave a lower energy, by three Gaussian charges of either sign, at the defect's centre and 4 Å above and below it, which add up to its own and are fitted to the far atoms' potential. The forms were then ranked again. HSE06 relaxed the lowest of them, and further starts. Each charge's lowest state was then solved again with a free spin and a search for lower electronic states. A charge counts only if it stays at the defect, and its periodic images are removed by this study's own solution of Komsa and Pasquarello's model for layered dielectrics. The single points are only of the charges that HSE06 holds. So small a cell can't show a shallow level. A layer's band edges are calculated apart, in the same functional on a k-mesh, and lined up by the potential at its inner atoms. They are the bulk material's, and lack a thin layer's confinement, though a monolayer's are those of the lone sheet. A crystal's have r²SCAN's shift from spin–orbit coupling, which nothing else has, and a glass's lie in the tails of its bands. No energy has vibrations or temperature.", "known_errors": "Against 10 measured activation energies of H₂'s reaction with dangling bonds and of the H's loss, with zero-point terms, HSE06 was 0.35 eV off on average (16% of their size). That missed our marks, but beat predicting no change between like cases. The others' mean misses were: HISS 0.36 eV (17%), r²SCAN 0.39 eV (18%). At the Si and Ge of a channel, its barriers counted from H₂ in the gas were on average 0.33 eV too low (21%), and its energies to free an H atom 0.48 eV too high (18%). Some of the measured barriers count from H₂ dissolved in the oxide, which could move that first error by 0.1 eV (6%) either way. Those are all in Si, SiGe, SiC or SiO₂, and no other material's, passivant's or step's energy was checked. r²SCAN's anharmonic X–H stretches were on average 2.6% from 12 measured ones, some of them on free surfaces. That failed our check, as it did no better between like cases than predicting no change. Against 10 measured levels of dangling bonds at Si and SiC under SiO₂, HSE06 was 0.58 eV off on average (28% of the gap). That failed our check, as it did no better between like cases than predicting no change. On Si its +1/0 levels were on average 0.31 eV too low (28%), and its 0/−1 levels 0.13 eV too high (12%). On SiC those of a C adatom over a second-layer C, which may not be the measured centre, were 2.01 eV too high (62%). Against 46 measured levels of main-group defects in bulk crystals, placed in the middle of such stacks' channels, HSE06 gave a value for 43, and was 0.13 eV off on average (7% of the gap). That missed our marks, but beat predicting no change between like cases. Against 24 measured levels of transition metals placed likewise, HSE06 was 0.18 eV off on average (13% of the gap). That passed our check. Against 9 measured levels in insulators, which are less surely assigned, HSE06 gave a value for 7, and was 0.54 eV off on average (8% of the insulator's calculated gap), mostly too low. That missed our marks, but beat predicting no change between like cases. Against 36 measured valence offsets at insulators, HSE06 was 0.73 eV off on average (36% of their size), mostly too low. That missed our marks, but beat predicting no change between like cases. HSE06's isotropic hyperfine couplings were a median of 22% from 9 measured ones. That missed our marks, but beat predicting no change between like cases. This stack's HSE06 barrier for holes from amorphous InGaZnO₄ into amorphous Al₂O₃, as a mean over its interfaces, is 1.21 eV (127%) under one laboratory's measurement, and has the opposite sign, so which side's band edge is the higher is probably wrong here. A 4×4 k-mesh moved r²SCAN's formation energies of seven defects by up to 0.03 eV (about 1%) in a stack on Si that is 12 Å wide, and a Si vacancy's by 0.18 eV (about 5%) in one of 11 Å. The search for forms had one round unless the method says two, and it can miss a lower one, above all in a glass. After one round, a harder search put some charge over 0.1 eV lower in r²SCAN in 18 of 70 random defects, by 0.55 eV on average (19% of those formation energies) and up to 1.3. After two, a third round did so in 8 of 50 others, by 0.47 eV on average (23% of those formation energies) and up to 1.0. A state with fewer than two unpaired electrons had our DFT code's light search for lower electronic states, and its standard one lowered none of 180 such states. In 139 defects, VASP's r²SCAN levels on the same structures differed by 0.02 eV on average (0.8% of the first layer's HSE06 gap). In 73 cases drawn at random, a wider search from another seed found a passivated form over 0.1 eV lower in r²SCAN for 21, by up to 3.44 eV (74% of its binding energy). In 69 cases, VASP's r²SCAN binding energy on the same structures differed by 0.03 eV on average (0.5%).", "notes": ["The lone interstitial: In HSE06's charge −1 it brings the new bonds In21–O72, In39–O117, Al150–F271, Al154–O199, Al162–O239 and Al183–F271.", "In HSE06 the valence band of amorphous Al₂O₃ reaches into the gap of amorphous InGaZnO₄, to 0.15 eV, so a level or a Fermi level under that lies in that band.", "Bare: In HSE06 these atoms have left their sites in the clean stack, by up to 1.7 Å: in charge +2, Zn46, Zn49, Al148 and Al177. The energies and levels of such a charge include that rearrangement.", "Bare: No vacancy was annealed. An ionic glass can close up around an ionised one, so charge +2 may reach lower forms, which would raise its levels. In two bulk cells of amorphous IGZO, anneals gained 0.5 to 0.9 eV, though much of that may have been the glass's own ageing.", "Bare: The defect may have further levels in its own layer's wider gap, since a charge whose orbital lies in the bands of amorphous InGaZnO₄ can't be kept on it here.", "Bare: At a level outside the gap of amorphous InGaZnO₄, one of the two charges would in time give its carrier to those bands. It stays at the defect here, since this thin cell's gap is wider or its own atoms hold it.", "With the passivant: Other charges were tried only in r²SCAN, which gave none that HSE06 took up. This cell can't show a shallow level.", "With the passivant: The defect may have further levels in its own layer's wider gap, since a charge whose orbital lies in the bands of amorphous InGaZnO₄ can't be kept on it here.", "Bare: In HSE06's charge +2 the atoms that have moved or rebonded reach nearly or right across the cell, so that form may need its own periodic images. "], "conventions": "Edges, levels and orbitals count from each functional's own valence edge of amorphous InGaZnO₄, where that layer comes nearest to the bare defect, though a lone interstitial inside that layer counts from the edge at its own place. A built-in field makes that edge vary with depth, which moves any energy that changes the charge. A binding energy is what it takes to remove the passivant, and a reaction energy is negative where passivation gives energy off. An energy at an edge or at mid-gap has the Fermi level there in amorphous InGaZnO₄, and each defect in its lowest held charge. Atoms keep their numbers in the clean stack, added ones follow those, and z runs across the layers. Each near atom is at its periodic image nearest the defect, so a bond may cross the cell's edge. An IAO charge is an atom's charge in our DFT code's intrinsic atomic orbitals.", "band_edges_eV": {"HSE06": {"amorphous InGaZnO₄": {"valence": 0.0, "conduction": 2.62}, "amorphous Al₂O₃": {"valence": 0.15, "conduction": 5.58}}, "HISS": {"amorphous InGaZnO₄": {"valence": 0.0, "conduction": 3.55}, "amorphous Al₂O₃": {"valence": 0.08, "conduction": 6.59}}, "TASK": {"amorphous InGaZnO₄": {"valence": 0.0, "conduction": 2.47}, "amorphous Al₂O₃": {"valence": 0.04, "conduction": 6.16}}, "r²SCAN": {"amorphous InGaZnO₄": {"valence": 0.0, "conduction": 1.51}, "amorphous Al₂O₃": {"valence": 0.12, "conduction": 4.49}}}, "binding_energy_eV": {"against a free F atom": {"with both in charge +1": {"HSE06": 6.34, "HISS": 6.58, "r²SCAN": 6.61}, "at the valence edge": {"HSE06": 2.62, "HISS": 2.22, "r²SCAN": 3.95}, "at mid-gap": {"HSE06": 3.93, "HISS": 4.0, "r²SCAN": 4.71}, "at the conduction edge": {"HSE06": 5.25, "HISS": 5.77, "r²SCAN": 5.46}}, "against interstitial F, as found at one place 4.2 Å into the amorphous Al₂O₃": {"at the valence edge, where HSE06 gives that the charge −1": {"HSE06": 1.62, "r²SCAN": 1.72}, "at mid-gap, where HSE06 gives that the charge −1": {"HSE06": 1.62, "r²SCAN": 1.72}, "at the conduction edge, where HSE06 gives that the charge −1": {"HSE06": 1.62, "r²SCAN": 1.72}}}, "reaction_energy_at_mid-gap_eV": {"exchanging atoms with F₂ molecules": {"HSE06": -3.16, "HISS": -3.35, "r²SCAN": -3.85}, "from HF, giving off 1/2 H₂": {"HSE06": -0.25, "HISS": -0.31, "r²SCAN": -1.04}}, "effect on the gap of amorphous InGaZnO₄": {"bare, it has the charge +2 across the gap, as a fixed charge or an ionised donor; with the passivant, it has the charge +1 across the gap, as a fixed charge or an ionised donor": ["HSE06", "HISS", "r²SCAN"]}, "lowest_held_charges_as_the_Fermi_level_rises_through_that_gap": {"bare": {"HSE06": ["+2"], "HISS": ["+2"], "TASK": ["+2", "0"], "r²SCAN": ["+2"]}, "passivated": {"HSE06": ["+1"], "HISS": ["+1"], "r²SCAN": ["+1"]}}, "charge_transition_levels_eV": {"bare": {"+2/+1, which are never the lowest together in HSE06": {"HSE06": 3.71, "HISS": 4.36, "TASK": 2.97, "r²SCAN": 2.66}, "+2/0": {"HSE06": 3.07, "HISS": 3.69, "TASK": 2.36, "r²SCAN": 2.13}, "+1/0, which are never the lowest together in HSE06": {"HISS": 3.01, "r²SCAN": 1.6}}, "passivated": "No deep level was found."}, "agreement_of_the_functionals": {"spread_of_the_binding_energy_at_mid-gap": "0.78 eV, or 20% of HSE06's binding energy", "all_give_the_reaction_with_the_elements_one_sign": true, "all_give_one_effect_on_the_gap": true}, "bare_at_mid-gap_in_HSE06": [{"charge": "+2", "net_spin_moment_mu_B": 0, "atoms": [{"atom": "Al177", "bonds_angstrom": {"O267": 1.711, "O222": 1.733, "O207": 1.774, "O197": 1.816}, "bond_angles_degrees": [88.9, 93.9, 95.3, 100.1, 117.3, 145.4], "iao_charge": 1.37, "iao_charge_in_the_clean_stack": 1.36}, {"atom": "Al148", "bonds_angstrom": {"O69": 1.78, "O80": 1.798, "O209": 1.823, "O222": 1.828}, "bond_angles_degrees": [93.5, 94.5, 99.0, 102.8, 109.8, 148.5], "iao_charge": 1.28, "iao_charge_in_the_clean_stack": 1.27}, {"atom": "In28", "bonds_angstrom": {"O94": 2.003, "O114": 2.052, "O76": 2.121, "O77": 2.248, "O80": 2.43}, "iao_charge": 1.28, "iao_charge_in_the_clean_stack": 1.26}, {"atom": "In26", "bonds_angstrom": {"O80": 2.037, "O93": 2.058, "O198": 2.09, "O76": 2.244, "O87": 2.319}, "iao_charge": 1.19, "iao_charge_in_the_clean_stack": 1.21}, {"atom": "In22", "bonds_angstrom": {"O203": 2.035, "O64": 2.106, "O131": 2.139, "O231": 2.2, "O77": 2.236}, "iao_charge": 1.19, "iao_charge_in_the_clean_stack": 1.23}, {"atom": "O65", "bonds_angstrom": {"Ga19": 1.85, "Zn46": 1.946, "Zn55": 2.143, "In35": 2.201}, "bond_angles_degrees": [93.7, 97.2, 102.4, 108.9, 127.0, 130.0], "iao_charge": -0.99, "iao_charge_in_the_clean_stack": -0.95}, {"atom": "O69", "bonds_angstrom": {"Al148": 1.78, "Al170": 1.804, "In27": 2.212}, "bond_angles_degrees": [104.0, 114.4, 137.7], "iao_charge": -0.88, "iao_charge_in_the_clean_stack": -0.86}, {"atom": "In32", "bonds_angstrom": {"O135": 2.062, "O257": 2.097, "O109": 2.103, "O256": 2.126, "O209": 2.279}, "iao_charge": 1.22, "iao_charge_in_the_clean_stack": 1.24}], "distances_across_the_defect_angstrom": {"Al177–Al148": 2.81, "Al148–In26": 3.01, "In28–In26": 3.27, "Al148–In28": 4.07, "Al177–In28": 4.16, "Al177–In26": 4.84}, "new_bonds_angstrom": {"In21–O72": 2.33, "In26–O87": 2.32, "In28–O80": 2.43, "In37–O218": 2.3, "In39–O117": 2.18, "Zn46–O77": 2.04, "Zn46–O231": 2.13, "Zn49–O120": 2.24, "Zn55–O65": 2.14, "O69–Al148": 1.78, "Al148–O222": 1.83, "Al162–O239": 2.01, "Al177–O197": 1.82, "Al177–O207": 1.77, "Al187–O249": 1.87}, "broken_bonds_angstrom": {"In22–O65": 3.55, "In26–O69": 2.56, "In32–O80": 3.59, "In37–O100": 3.11, "In39–O72": 3.31, "Zn46–O92": 4.03, "Zn46–O136": 3.59, "Zn49–O63": 3.58, "O94–Al148": 3.8, "O97–Al187": 2.93, "Al148–O197": 2.55, "Al156–O210": 2.4, "Al159–O249": 2.44, "Al165–O222": 3.42, "Al177–O194": 2.99}, "largest_move_of_a_host_atom_angstrom": {"within 5 Å": 1.69, "beyond": 0.85}, "included_correction_for_periodic_images_eV": 0.44}], "passivated_in_HSE06": [{"charge": "+1", "net_spin_moment_mu_B": 0, "atoms": [{"atom": "F271", "bonds_angstrom": {"Al177": 1.762, "In28": 2.364}, "bond_angles_degrees": [124.0], "iao_charge": -0.49}, {"atom": "In22", "bonds_angstrom": {"O231": 2.062, "O203": 2.08, "O64": 2.141, "O131": 2.145, "O77": 2.187}, "iao_charge": 1.25, "iao_charge_in_the_clean_stack": 1.23}, {"atom": "O65", "bonds_angstrom": {"Ga19": 1.822, "Zn46": 1.975, "In35": 2.258}, "bond_angles_degrees": [98.3, 122.7, 138.1], "iao_charge": -0.99, "iao_charge_in_the_clean_stack": -0.95}, {"atom": "In37", "bonds_angstrom": {"O203": 2.065, "O261": 2.102, "O242": 2.116, "O68": 2.207, "O218": 2.407}, "iao_charge": 1.2, "iao_charge_in_the_clean_stack": 1.18}, {"atom": "O100", "bonds_angstrom": {"Ga15": 1.798, "Zn57": 2.001, "Zn45": 2.037}, "bond_angles_degrees": [102.5, 103.6, 140.0], "iao_charge": -1.06, "iao_charge_in_the_clean_stack": -1.0}, {"atom": "In39", "bonds_angstrom": {"O102": 2.062, "O70": 2.095, "O218": 2.106, "O261": 2.204, "O117": 2.224}, "iao_charge": 1.24, "iao_charge_in_the_clean_stack": 1.25}, {"atom": "O72", "bonds_angstrom": {"Ga1": 1.846, "Ga2": 1.89, "In21": 2.371}, "bond_angles_degrees": [111.5, 114.9, 116.5], "iao_charge": -0.8, "iao_charge_in_the_clean_stack": -0.8}], "new_bonds_angstrom": {"In21–O72": 2.37, "In28–F271": 2.36, "In37–O218": 2.41, "In39–O117": 2.22, "Al177–F271": 1.76}, "broken_bonds_angstrom": {"In22–O65": 3.14, "In37–O100": 3.01, "In39–O72": 3.26}, "largest_move_of_a_host_atom_angstrom": {"within 5 Å": 0.26, "beyond": 0.75}, "included_correction_for_periodic_images_eV": 0.13, "near_atoms_angstrom": {"F271": [0.0, 0.0, 0.0], "Al177": [-0.84, -0.2, -1.54], "Al148": [2.19, 0.87, -0.18], "In28": [-0.69, 1.5, 1.7], "O94": [1.13, 2.16, 0.69], "In26": [1.01, -1.6], "O222": [-0.24, -1.72, -2.07], "O80": [2.3, 0.03, 1.44], "O194": [-2.48, -0.5, -1.01], "O197": [1.68, 1.16, -1.86], "O267": [-1.02, 1.42, -2.22], "O93": [-0.98, -2.31, 1.5], "O76": [-0.34, -0.14, 2.97], "O114": [-2.45, 1.81, 0.73], "O69": [1.94, -2.59, 0.1], "Al152": [0.53, 2.58, -2.3], "Al181": [-3.46, 0.56, 0.02], "O77": [-1.22, 2.87, 3.18], "Zn46": [-3.24, 3.56, 1.07], "Ga15": [0.38, 3.63, 3.66], "O65": [-4.49, 3.65, 2.6], "Zn45": [-1.23, -4.84, 3.99], "In22": [-2.44, 3.26, 4.95], "O231": [-3.89, 1.8, 4.83], "O203": [-1.1, 2.49, 6.34], "O100": [0.07, 4.88, 4.91], "In35": [5.32, 2.23, 3.88], "In21": [-1.28, 0.56, 7.18], "O131": [-2.9, 5.25, 4.29], "Ga19": [-4.24, 5.4, 3.03], "Zn57": [1.06, -4.9, 6.15], "O68": [1.95, 2.98, 7.25], "In37": [-0.09, 3.7, 7.67], "O64": [-3.37, 4.26, 6.6], "Ga1": [1.89, 1.48, 8.35], "O72": [0.16, 1.24, 8.94], "O242": [-0.31, -5.19, 7.64], "O261": [-1.68, 3.7, 9.05], "Ga2": [-0.06, 0.29, 10.56], "O218": [0.84, 4.3, 9.81], "In39": [-0.71, 3.58, 11.03], "O102": [-0.31, 1.7, 11.78], "O70": [-2.13, 5.12, 11.21], "O117": [0.03, 4.36, -12.66]}}], "higher_forms_with_the_passivant": {"charge +1": {"HSE06": [{"eV_higher": 0.1, "net_spin_moment_mu_B": 0, "new_bonds_angstrom": {"In21–O72": 2.35, "In26–O87": 2.5, "In27–O252": 2.12, "In28–F271": 2.3, "In37–O218": 2.41, "In39–O117": 2.24, "O69–Al148": 1.8, "Al170–O222": 2.15, "Al177–F271": 1.74}, "broken_bonds_angstrom": {"In22–O65": 3.14, "In27–O69": 2.95, "In37–O100": 2.99, "In39–O72": 3.24, "O94–Al148": 3.08, "Al155–O252": 2.69, "Al165–O222": 2.41}}], "r²SCAN": [{"eV_higher": 0.11, "net_spin_moment_mu_B": 0, "new_bonds_angstrom": {"In26–O87": 2.44, "In28–F271": 2.29, "In39–O117": 2.26, "O69–Al148": 1.85, "Al170–O222": 2.19}, "broken_bonds_angstrom": {"In22–O65": 3.07, "In27–O69": 2.7, "In37–O100": 2.72, "In39–O72": 3.18, "O94–Al148": 3.35, "Al165–O222": 2.55}}, {"eV_higher": 0.29, "net_spin_moment_mu_B": 0, "new_bonds_angstrom": {"In28–O231": 2.17, "In37–O218": 2.33, "In39–O117": 2.22, "Al148–F271": 1.99, "Al177–F271": 1.76}, "broken_bonds_angstrom": {"In22–O65": 3.14, "In26–O76": 2.65, "In28–O94": 4.37, "In37–O100": 2.99, "In39–O72": 3.22}}]}}, "charges_tried_and_not_held_with_the_passivant": {"r²SCAN": {"0": "an electron lay in the stack's own empty states, wholly or in part"}}, "run_times": ["r²SCAN relaxation in our DFT code, 50 runs (269 to 271 atoms): 71 to 742 s each on 16 vCPUs (AMD EPYC, Intel Xeon).", "search of the defect's forms with the learned potential PET-MAD, 6 runs (269 to 271 atoms): 228 to 638 s each on 16 vCPUs (AMD EPYC, Intel Xeon).", "r²SCAN single point with a search for lower states in our DFT code, 8 runs (269 to 271 atoms): 120 to 565 s each on 16 vCPUs (AMD EPYC).", "r²SCAN rough single points on the proposed forms in our DFT code, 14 runs (269 to 271 atoms): 78 to 197 s each on 16 vCPUs (AMD EPYC).", "relaxations with a learned potential, and not DFT, 10 runs (269 to 271 atoms): 5 to 20 s each on one shared H100.", "HSE06 relaxation in our DFT code, 5 runs (269 to 270 atoms): 18 to 24 s each on one H200.", "HSE06 single point with a search for lower states in our DFT code, 4 runs (269 to 270 atoms): 35 to 40 s each on one H200.", "HSE06 relaxation in our DFT code, 2 runs (269 to 271 atoms): 301 to 332 s each on 16 vCPUs (AMD EPYC).", "HSE06 single point with a search for lower states in our DFT code (269 atoms): 91 s on one H100.", "HISS single point with a search for lower states in our DFT code, 3 runs (269 to 270 atoms): 52 to 57 s each on one H200.", "HISS single point with a search for lower states in our DFT code, 2 runs (269 to 270 atoms): 63 to 110 s each on one H100.", "TASK single point with a search for lower states in our DFT code, 4 runs (269 to 270 atoms): 129 to 533 s each on 16 vCPUs (AMD EPYC).", "HSE06 single point with a search for lower states in our DFT code (271 atoms): 622 s on 32 vCPUs (AMD EPYC)."]}